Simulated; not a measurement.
{"series": "B in place of the Si on the dangling bonds in a stack of SiO₂ on Si(001) (model 2)", "what_changes": "the site", "about": "These values are gathered from the members' own records, and the series may have further members that aren't given here. A pair of members is compared in the methods that have both. The methods disagree on it if two put it in opposite orders, each by more than any stated margin, and it's otherwise too close to tell if one is within that margin. Signs are counted likewise. A percentage is null where the mean size is within the margin. Agreement between methods doesn't show that they're right.", "quantities": [{"quantity": "the energy that passivation takes up, in eV, with atoms exchanged with their elements and the Fermi level at mid-gap in Si", "methods_and_checks": ["Plane-wave PAW DFT, with waves that fade out about a cutoff of 510 eV and end at 561, the one k-point (¼, ¼, ¼) and 0.01 eV of Gaussian smearing. The meta-GGA r²SCAN and the screened hybrid HSE06 each relaxed all the atoms, at a fixed lattice. The learned potential PET-MAD proposed the forms. Each defect is in its lowest held charge, and a group such as OH is whole unless a note says otherwise. A layer's band edges are calculated apart, in the same functional on a k-mesh, and lined up by the potential at its inner atoms. They are the bulk material's, and lack a thin layer's confinement, though a monolayer's are those of the lone sheet. A crystal's have r²SCAN's shift from spin–orbit coupling, which nothing else has, and a glass's lie in the tails of its bands. Against 10 measured activation energies of H₂'s reaction with dangling bonds and of the H's loss, with zero-point terms, HSE06 was 0.35 eV off on average (16% of their size). That missed our marks, but beat predicting no change between like cases. The others' mean misses were: HISS 0.36 eV (17%), r²SCAN 0.39 eV (18%). At the Si and Ge of a channel, its barriers counted from H₂ in the gas were on average 0.33 eV too low (21%), and its energies to free an H atom 0.48 eV too high (18%). Some of the measured barriers count from H₂ dissolved in the oxide, which could move that first error by 0.1 eV (6%) either way. Those are all in Si, SiGe, SiC or SiO₂, and no other material's, passivant's or step's energy was checked. r²SCAN's anharmonic X–H stretches were on average 2.6% from 12 measured ones, some of them on free surfaces. That failed our check, as it did no better between like cases than predicting no change. Against 10 measured levels of dangling bonds at Si and SiC under SiO₂, HSE06 was 0.58 eV off on average (28% of the gap). That failed our check, as it did no better between like cases than predicting no change. On Si its +1/0 levels were on average 0.31 eV too low (28%), and its 0/−1 levels 0.13 eV too high (12%). On SiC those of a C adatom over a second-layer C, which may not be the measured centre, were 2.01 eV too high (62%). Against 46 measured levels of main-group defects in bulk crystals, placed in the middle of such stacks' channels, HSE06 gave a value for 43, and was 0.13 eV off on average (7% of the gap). That missed our marks, but beat predicting no change between like cases. Against 24 measured levels of transition metals placed likewise, HSE06 was 0.18 eV off on average (13% of the gap). That passed our check. Against 9 measured levels in insulators, which are less surely assigned, HSE06 gave a value for 7, and was 0.54 eV off on average (8% of the insulator's calculated gap), mostly too low. That missed our marks, but beat predicting no change between like cases. Against 36 measured valence offsets at insulators, HSE06 was 0.73 eV off on average (36% of their size), mostly too low. That missed our marks, but beat predicting no change between like cases. HSE06's isotropic hyperfine couplings were a median of 22% from 9 measured ones. That missed our marks, but beat predicting no change between like cases. For SiO₂ on Si(001) (model 2), the HSE06 barrier for holes from Si into amorphous SiO₂, as a mean over its interfaces, is 0.73 eV (16%) under the median of 4 laboratories' measurements. For SiO₂ on Si(001) (model 2), the HSE06 barrier for electrons from the valence edge of Si into amorphous SiO₂, as a mean over its interfaces, is 0.51 eV (12%) under the median of 2 laboratories' measurements. "], "members": [{"member": "a dangling bond on Si, backed by three O, at H141, 2.6 Å into the amorphous SiO₂ from interface 1, Si(001) under SiO₂", "HSE06": -1.58, "HISS": -1.53, "r²SCAN": -1.35}, {"member": "a dangling bond on Si, backed by two O and one Si, at H134, 0.9 Å into the amorphous SiO₂ from interface 1, Si(001) under SiO₂", "note": "At mid-gap HSE06 has the charge +1 when bare, and 0 with the passivant. Bare: In HSE06's charge +1 every held start rebonded, so that the defect left the site at which it was made, or spread into the glass. A level to a charge that stayed includes that rearrangement, which needn't be undone when the carrier returns. Bare: In r²SCAN charge 0 lies 1.61 eV lower, by its relaxation alone, once the defect has moved to a site nearby, which isn't counted here. Bare: In r²SCAN charge −1 lies 1.92 eV lower, by its relaxation alone, once the defect has moved to a site nearby, which isn't counted here.", "HSE06": 0.44, "HISS": 0.58, "r²SCAN": 0.52}], "agreement": {"margin": 0.05, "all methods": {"on_each_member's_sign": {"agree": 2, "disagree": 0}, "on_each_pair's_order": {"agree": 1, "disagree": 0}}, "HISS against HSE06": {"on_each_member's_sign": {"agree": 2, "disagree": 0}, "on_each_pair's_order": {"agree": 1, "disagree": 0}, "mean_difference": 0.095, "mean_absolute_difference_as_percent_of_the_mean_size": 9.4, "mean_absolute_difference_in_changes_between_members_as_percent_of_their_mean_size": 4.5}, "r²SCAN against HSE06": {"on_each_member's_sign": {"agree": 2, "disagree": 0}, "on_each_pair's_order": {"agree": 1, "disagree": 0}, "mean_difference": 0.155, "mean_absolute_difference_as_percent_of_the_mean_size": 15.3, "mean_absolute_difference_in_changes_between_members_as_percent_of_their_mean_size": 7.4}}}]}